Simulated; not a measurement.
{"material": "Re(0001) on TaN-ended TaN(11−21) (ε-TaN structure)", "family": "metal films on conducting carbides and nitrides", "design": {"metal": "Re(0001)", "substrate": "epsilon-TaN(11-21):TaN"}, "interface": "Re(0001) on TaN-ended TaN(11−21) (ε-TaN structure)", "metal_structure": "hcp", "model": "A clean film on a clean face, at 0 K. It is strained to a common cell with at least six of its atoms to a layer, and never to a smaller one or a multiple of that, even where the two lattices match, so it usually meets the face at many different sites. The work of adhesion is the work to part them, or twice the metal's surface energy if that is less. The contact angle follows from it by the Young–Dupré equation.", "method": "r²SCAN+rVV10 with PAW at 450 eV, in the DFT code. The learned potential PET-MAD searched for the face's reconstruction and the film's placing, and DFT relaxed the lowest that it found, with the ceramic's lower half held and the film's outer layers rigid. There is no dipole correction. Each material's crystal and surface energy, and an insulator's band edges, were calculated once beforehand, and aren't among this design's timed runs.", "check_against_measurements": {"summary": "The work of adhesion was compared with published wetting, mostly read at second hand (Samsonov 1980, Xiao 1996, Nicholas 1998, Frage 2002, and others). Nearly all is of liquid drops, whose works were divided by 0.78, the median ratio of the liquids' measured tensions to the calculated surface energies. Only six pairs on these crystals were scored, too few for a verdict. Changes between Ag, Cu, Co and Ni on TiN were 0.89 J/m² off, against 1.68 for predicting none. The one change of substrate was 2.7 J/m² off, against a single doubtful angle for Co on ZrN, so the least change is supported only for a change of metal. On TiN and TiC, Ag, Cu, Co and Sn came out 0.5 to 1.2 J/m² too high. Pairs that reacted in the laboratory or were disputed were left out, though some are allowed here, such as Co on TiC. The angle was not scored, and the height is unchecked. Those six are all on the rock salt structure. Two that were found later, Cu on Mo₂C and Ag on Ti₂SnC, were missed by 0.1 and 0.2 J/m². The second was calculated to wet fully, so its value is just twice silver's surface energy. The other structures are unchecked, as are films of Sb, Bi and compounds.", "properties": {"work of adhesion": {"bar": "missed, with an error in a change of 1.30 J/m² where at most 0.45 was allowed, on 4 independent changes where 8 were needed", "least_change_taken_as_resolved": "1.5 J/m²"}}}, "warnings": ["This face's ending names its highest atoms, or an ionic crystal's highest cation, which needn't make up its whole outer plane."], "work_of_adhesion_J_per_m2": 3.78, "work_to_part_J_per_m2": 3.78, "work_to_part_before_sides_relax_J_per_m2": 4.86, "work_to_part_by_PET_MAD_J_per_m2": 3.27, "given_back_as_sides_relax_J_per_m2": {"film": 0.8, "ceramic": 0.28}, "contact_angle_degrees": 80, "metal_surface_energy_J_per_m2": 3.21, "ceramic_surface_energy_mean_of_both_faces_J_per_m2": 3.29, "first_layer_above_highest_ceramic_atom_angstrom": 2.05, "first_layer_to_nearest_ceramic_atom": {"Re–Ta": {"least_angstrom": 2.55, "mean_angstrom": 2.8, "film_atoms": 16, "film_atoms_near_the_least": 11, "near_means_within_angstrom": 0.35}, "Re–N": {"least_angstrom": 2.14, "mean_angstrom": 2.73, "film_atoms": 16, "film_atoms_near_the_least": 7, "near_means_within_angstrom": 0.35}}, "in_the_top_angstrom_of_a_cell_of_the_bare_face": "3 N and 3 Ta", "area_angstrom2": 105.0, "film_principal_strains": [0.0611, -0.0574], "angle_as_laid_between_film_shortest_in_plane_bond_and_face_shortest_repeat_degrees": 7.9, "k_mesh": [3, 2, 1], "crystals": ["TaN is indexed in P-62m, with a = 5.189 Å, c = 2.904 Å, as DFT relaxed it. It started from the Crystallography Open Database's entry 2106407, which PET-MAD relaxed first."], "structure_relaxed_by_PET_MAD": {"cell_angstrom": [[-6.792, 5.886, 0.0], [-4.255, -11.772, 0.0], [0.0, 0.0, 28.834]], "elements": ["Ta", "Ta", "Ta", "N", "N", "N", "N", "N", "N", "N", "N", "N", "Ta", "Ta", "Ta", "Ta", "Ta", "Ta", "Ta", "Ta", "Ta", "N", "N", "N", "N", "N", "N", "N", "N", "N", "Ta", "Ta", "Ta", "Ta", "Ta", "Ta", "Ta", "Ta", "Ta", "N", "N", "N", "N", "N", "N", "N", "N", "N", "Ta", "Ta", "Ta", "Ta", "Ta", "Ta", "Ta", "Ta", "Ta", "N", "N", "N", "N", "N", "N", "N", "N", "N", "Ta", "Ta", "Ta", "Ta", "Ta", "Ta", "Ta", "Ta", "Ta", "N", "N", "N", "N", "N", "N", "N", "N", "N", "Ta", "Ta", "Ta", "Ta", "Ta", "Ta", "Re", "Re", "Re", "Re", "Re", "Re", "Re", "Re", "Re", "Re", "Re", "Re", "Re", "Re", "Re", "Re", "Re", "Re", "Re", "Re", "Re", "Re", "Re", "Re", "Re", "Re", "Re", "Re", "Re", "Re", "Re", "Re", "Re", "Re", "Re", "Re", "Re", "Re", "Re", "Re", "Re", "Re", "Re", "Re", "Re", "Re", "Re", "Re", "Re", "Re", "Re", "Re", "Re", "Re", "Re", "Re", "Re", "Re", "Re", "Re", "Re", "Re", "Re", "Re"], "positions_angstrom": [[-0.923, -1.424, 6.257], [-6.024, -7.31, 6.257], [-6.869, -1.424, 6.257], [-3.84, -4.206, 6.33], [-4.685, 1.68, 6.33], [-9.786, -4.206, 6.33], [-6.83, -3.151, 5.5], [-7.675, 2.735, 5.5], [-5.984, -9.037, 5.5], [-8.225, 0.062, 6.574], [-2.278, 0.062, 6.574], [-7.379, -5.824, 6.574], [-6.685, 1.657, 6.729], [-4.994, -10.115, 6.729], [-5.839, -4.229, 6.729], [-4.308, -0.184, 6.825], [-9.409, -6.07, 6.825], [-3.463, -6.07, 6.825], [-2.861, -3.234, 7.735], [-3.707, 2.652, 7.735], [-8.808, -3.234, 7.735], [-0.042, -0.076, 8.11], [-5.143, -5.962, 8.11], [-5.989, -0.076, 8.11], [-7.876, 1.968, 8.535], [-6.184, -9.804, 8.535], [-7.03, -3.918, 8.535], [-3.717, -1.565, 8.486], [-8.818, -7.451, 8.486], [-2.871, -7.451, 8.486], [-6.625, 3.783, 8.735], [-4.934, -7.989, 8.735], [-5.779, -2.103, 8.735], [-2.097, -0.14, 8.731], [-7.198, -6.026, 8.731], [-8.044, -0.14, 8.731], [-4.255, -4.91, 9.685], [-5.101, 0.976, 9.685], [-10.202, -4.91, 9.685], [-1.419, -1.632, 10.176], [-6.548, -7.552, 10.133], [-7.387, -1.655, 10.146], [-2.489, -5.526, 10.433], [-3.358, 0.356, 10.473], [-8.43, -5.536, 10.432], [-5.107, -3.255, 10.452], [-5.95, 2.606, 10.46], [-4.273, -9.145, 10.435], [-3.517, -1.786, 10.685], [-8.614, -7.711, 10.666], [-9.467, -1.796, 10.658], [-8.063, 2.141, 10.67], [-6.405, -9.638, 10.671], [-7.225, -3.742, 10.665], [-0.511, -0.603, 11.702], [-5.687, -6.54, 11.657], [-6.523, -0.671, 11.693], [-2.841, -3.277, 12.111], [-3.67, 2.602, 12.213], [-8.782, -3.264, 12.159], [-4.732, -1.309, 12.41], [-5.526, 4.508, 12.352], [-3.895, -7.183, 12.318], [-7.42, 1.001, 12.359], [-1.532, 1.032, 12.34], [-6.563, -4.86, 12.33], [-4.951, -3.442, 12.601], [-5.783, 2.398, 12.622], [-4.118, -9.336, 12.55], [-2.726, -5.38, 12.578], [-3.563, 0.472, 12.677], [-8.653, -5.407, 12.559], [-1.957, -2.298, 13.71], [-7.04, -8.113, 13.769], [-7.97, -2.276, 13.807], [-4.283, -4.896, 13.982], [-5.195, 0.878, 14.218], [-10.371, -5.106, 13.639], [-6.934, 2.934, 14.244], [-5.229, -8.876, 14.31], [-6.171, -3.02, 14.34], [-2.838, -0.605, 14.413], [-8.051, -6.382, 14.414], [-8.957, -0.574, 14.336], [-5.096, -1.212, 14.574], [-5.851, 4.75, 14.49], [-4.194, -7.049, 14.434], [-7.312, 0.73, 14.5], [-1.255, 0.77, 14.464], [-6.388, -5.132, 14.457], [-8.608, 4.374, 16.424], [-5.254, 1.118, 16.477], [-4.321, -1.549, 16.995], [-3.511, -3.783, 15.692], [-7.978, 1.788, 16.791], [-7.033, -0.922, 16.786], [-6.354, -3.431, 16.542], [-5.535, -6.217, 16.817], [-5.122, -8.806, 16.422], [-9.591, -0.453, 16.558], [-9.086, -3.138, 16.616], [-8.294, -5.712, 16.495], [-7.708, -8.325, 16.615], [-2.692, 0.908, 16.8], [-10.858, -5.371, 16.786], [-6.022, 3.639, 16.876], [-3.055, -0.511, 19.002], [-6.583, 2.308, 19.009], [-5.73, -0.186, 18.882], [-5.136, -2.862, 18.987], [-9.28, 2.796, 18.731], [-8.408, 0.172, 18.858], [-7.762, -2.466, 18.827], [-6.914, -5.026, 18.767], [-6.276, -7.669, 18.85], [-4.214, -5.276, 18.819], [-10.415, -2.002, 18.636], [-9.54, -4.54, 18.894], [-8.846, -7.108, 18.841], [-3.93, 2.027, 18.807], [-5.438, -10.136, 18.839], [-7.29, 4.917, 18.858], [-8.744, 4.29, 21.11], [-5.348, 1.347, 21.11], [-4.606, -1.228, 21.11], [-3.865, -3.803, 21.11], [-8.002, 1.715, 21.11], [-7.261, -0.86, 21.11], [-6.519, -3.435, 21.11], [-5.778, -6.01, 21.11], [-5.036, -8.586, 21.11], [-9.915, -0.492, 21.11], [-9.174, -3.067, 21.11], [-8.432, -5.642, 21.11], [-7.69, -8.218, 21.11], [-2.693, 0.979, 21.11], [-11.086, -5.275, 21.11], [-6.09, 3.922, 21.11], [-3.084, -0.615, 23.334], [-6.48, 2.328, 23.334], [-5.738, -0.247, 23.334], [-4.997, -2.822, 23.334], [-9.134, 2.696, 23.334], [-8.393, 0.121, 23.334], [-7.651, -2.454, 23.334], [-6.91, -5.03, 23.334], [-6.168, -7.605, 23.334], [-4.255, -5.397, 23.334], [-10.306, -2.086, 23.334], [-9.564, -4.662, 23.334], [-8.822, -7.237, 23.334], [-3.825, 1.96, 23.334], [-5.426, -10.18, 23.334], [-7.221, 4.903, 23.334]]}, "structure_relaxed_by_DFT": {"cell_angstrom": [[-6.792, 5.886, 0.0], [-4.255, -11.772, 0.0], [0.0, 0.0, 28.834]], "elements": ["Ta", "Ta", "Ta", "N", "N", "N", "N", "N", "N", "N", "N", "N", "Ta", "Ta", "Ta", "Ta", "Ta", "Ta", "Ta", "Ta", "Ta", "N", "N", "N", "N", "N", "N", "N", "N", "N", "Ta", "Ta", "Ta", "Ta", "Ta", "Ta", "Ta", "Ta", "Ta", "N", "N", "N", "N", "N", "N", "N", "N", "N", "Ta", "Ta", "Ta", "Ta", "Ta", "Ta", "Ta", "Ta", "Ta", "N", "N", "N", "N", "N", "N", "N", "N", "N", "Ta", "Ta", "Ta", "Ta", "Ta", "Ta", "Ta", "Ta", "Ta", "N", "N", "N", "N", "N", "N", "N", "N", "N", "Ta", "Ta", "Ta", "Ta", "Ta", "Ta", "Re", "Re", "Re", "Re", "Re", "Re", "Re", "Re", "Re", "Re", "Re", "Re", "Re", "Re", "Re", "Re", "Re", "Re", "Re", "Re", "Re", "Re", "Re", "Re", "Re", "Re", "Re", "Re", "Re", "Re", "Re", "Re", "Re", "Re", "Re", "Re", "Re", "Re", "Re", "Re", "Re", "Re", "Re", "Re", "Re", "Re", "Re", "Re", "Re", "Re", "Re", "Re", "Re", "Re", "Re", "Re", "Re", "Re", "Re", "Re", "Re", "Re", "Re", "Re"], "positions_angstrom": [[-0.923, -1.424, 6.257], [-6.024, -7.31, 6.257], [-6.869, -1.424, 6.257], [-3.84, -4.206, 6.33], [-4.685, 1.68, 6.33], [-9.786, -4.206, 6.33], [-6.83, -3.151, 5.5], [-7.675, 2.735, 5.5], [-5.984, -9.037, 5.5], [-8.225, 0.062, 6.574], [-2.278, 0.062, 6.574], [-7.379, -5.824, 6.574], [-6.685, 1.657, 6.729], [-4.994, -10.115, 6.729], [-5.839, -4.229, 6.729], [-4.308, -0.184, 6.825], [-9.409, -6.07, 6.825], [-3.463, -6.07, 6.825], [-2.861, -3.234, 7.735], [-3.707, 2.652, 7.735], [-8.808, -3.234, 7.735], [-0.042, -0.076, 8.11], [-5.143, -5.962, 8.11], [-5.989, -0.076, 8.11], [-7.876, 1.968, 8.535], [-6.184, -9.804, 8.535], [-7.03, -3.918, 8.535], [-3.717, -1.565, 8.486], [-8.818, -7.451, 8.486], [-2.871, -7.451, 8.486], [-6.625, 3.783, 8.735], [-4.934, -7.989, 8.735], [-5.779, -2.103, 8.735], [-2.097, -0.14, 8.731], [-7.198, -6.026, 8.731], [-8.044, -0.14, 8.731], [-4.255, -4.91, 9.685], [-5.101, 0.976, 9.685], [-10.202, -4.91, 9.685], [-1.449, -1.665, 10.108], [-6.562, -7.567, 10.11], [-7.396, -1.666, 10.123], [-2.483, -5.54, 10.442], [-3.343, 0.351, 10.478], [-8.431, -5.541, 10.442], [-5.122, -3.255, 10.461], [-5.959, 2.617, 10.478], [-4.279, -9.148, 10.456], [-3.527, -1.791, 10.668], [-8.626, -7.701, 10.669], [-9.472, -1.798, 10.655], [-8.07, 2.128, 10.661], [-6.401, -9.646, 10.676], [-7.228, -3.748, 10.661], [-0.553, -0.646, 11.628], [-5.679, -6.545, 11.62], [-6.519, -0.664, 11.664], [-2.864, -3.316, 12.063], [-3.683, 2.597, 12.185], [-8.795, -3.286, 12.113], [-4.717, -1.312, 12.384], [-5.558, 4.572, 12.335], [-3.886, -7.174, 12.319], [-7.419, 1.023, 12.362], [-1.468, 1.026, 12.329], [-6.552, -4.856, 12.318], [-4.949, -3.444, 12.593], [-5.792, 2.415, 12.624], [-4.1, -9.337, 12.575], [-2.717, -5.387, 12.584], [-3.56, 0.482, 12.665], [-8.658, -5.382, 12.573], [-1.95, -2.275, 13.603], [-7.04, -8.104, 13.727], [-7.939, -2.262, 13.71], [-4.268, -4.895, 13.962], [-5.204, 0.87, 14.124], [-10.287, -4.989, 13.848], [-6.921, 2.98, 14.269], [-5.213, -8.834, 14.318], [-6.152, -2.993, 14.313], [-2.822, -0.588, 14.388], [-8.02, -6.377, 14.352], [-8.919, -0.595, 14.327], [-5.079, -1.205, 14.541], [-5.796, 4.768, 14.464], [-4.181, -7.021, 14.438], [-7.289, 0.759, 14.513], [-1.258, 0.832, 14.452], [-6.374, -5.109, 14.443], [-8.536, 4.305, 16.243], [-5.244, 1.072, 16.589], [-4.252, -1.615, 16.917], [-3.462, -3.813, 15.624], [-8.025, 1.691, 16.81], [-7.034, -0.968, 16.748], [-6.335, -3.458, 16.509], [-5.578, -6.252, 16.794], [-5.073, -8.82, 16.455], [-9.638, -0.603, 16.611], [-9.015, -3.243, 16.673], [-8.249, -5.91, 16.51], [-7.681, -8.497, 16.645], [-2.652, 0.738, 16.834], [-10.809, -5.387, 16.701], [-6.068, 3.59, 16.791], [-2.988, -0.679, 18.944], [-6.493, 2.214, 18.903], [-5.687, -0.341, 18.829], [-5.023, -3.0, 18.886], [-9.226, 2.686, 18.743], [-8.366, 0.074, 18.835], [-7.65, -2.548, 18.829], [-6.903, -5.138, 18.774], [-6.192, -7.751, 18.83], [-4.217, -5.444, 18.816], [-10.314, -2.135, 18.693], [-9.502, -4.704, 18.814], [-8.803, -7.29, 18.786], [-3.846, 1.877, 18.831], [-5.366, -10.232, 18.79], [-7.204, 4.842, 18.79], [-8.649, 4.134, 21.063], [-5.253, 1.191, 21.063], [-4.511, -1.384, 21.063], [-3.77, -3.959, 21.063], [-7.907, 1.559, 21.063], [-7.166, -1.016, 21.063], [-6.424, -3.591, 21.063], [-5.682, -6.166, 21.063], [-4.941, -8.741, 21.063], [-9.82, -0.648, 21.063], [-9.078, -3.223, 21.063], [-8.337, -5.798, 21.063], [-7.595, -8.374, 21.063], [-2.598, 0.823, 21.063], [-10.991, -5.431, 21.063], [-5.994, 3.766, 21.063], [-2.989, -0.771, 23.288], [-6.385, 2.172, 23.288], [-5.643, -0.403, 23.288], [-4.902, -2.978, 23.288], [-9.039, 2.54, 23.288], [-8.298, -0.035, 23.288], [-7.556, -2.61, 23.288], [-6.814, -5.185, 23.288], [-6.073, -7.76, 23.288], [-4.16, -5.553, 23.288], [-10.21, -2.242, 23.288], [-9.469, -4.818, 23.288], [-8.727, -7.393, 23.288], [-3.73, 1.804, 23.288], [-5.331, -10.336, 23.288], [-7.126, 4.747, 23.288]]}, "run_times": ["search of a film's placings with PET-MAD (154 atoms): 156 s on 16 vCPUs (AMD EPYC).", "r²SCAN+rVV10 relaxation of a slab, 5 runs (64 to 154 atoms): 38 to 1,255 s each on 16 vCPUs (AMD EPYC)."]}